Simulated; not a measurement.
{"material": "amorphous SiO₂/largely crystalline HfO₂ with an oxide layer of 75% Cs and 25% Ga", "family": "dipole layers between amorphous silica and largely crystalline hafnia", "design": {"dopant": "Ga", "codopant": "Cs", "share": 75}, "added_cations_1e14_per_cm2": {"Cs": 5.44, "Ga": 1.81}, "method": "Learned potentials made this structure. NEP89 quenched the two films, and PET-MAD relaxed them, and then, with every mass set to 25 u, melted the middle of the stack at 5000 K, held it at 3200 K for 4.5 ps, cooled it to 1400 K in 9 ps and then to 100 K, and relaxed it. r²SCAN at 500 eV (PAW, Γ point, dipole correction) then relaxed it for up to 12 steps, towards 0.12 eV/Å. Atoms tagged 0 stayed where the potentials put them, and those tagged 2 moved as one body. The undoped stacks' and crystalline oxides' values were calculated beforehand in the DFT code, with the same PAW files. A threshold shift is the vacuum step of a blank, which is the same stack with a layer of HfO₂, less this stack's.", "check_against_measurements": "This method missed its check: for six elements, differences between mean shifts were 0.32 V off, where 0.25 was allowed and predicting no change gives 0.44. That supports a large change's direction, and not its size. The other quantities are unchecked. No measured shift was compared for Cs. No measured shift was compared for Ga.", "limits": "There is no silicon channel, gate metal or fixed charge, and the layer was put at the interface by hand. The potentials have no explicit long-range electrostatics. PET-MAD's energies favour large dipoles more than r²SCAN's do, so it probably exaggerates differences between layers. The slab's free faces can set its gap. The melt's height is fixed by an assumed volume for each oxide, which the added thickness mostly repeats.", "note": "This is one small glass. Its step scatters from glass to glass by 0.6 to 1.2 V, depending on the layer, so only the mean of many is a prediction. A state's shares are as the DFT code divides it among the atoms, and another division would give other shares.", "zero_of_the_shifts": "The blank only adds HfO₂ to HfO₂, which should shift nothing, yet its vacuum step lies 0.26 ± 0.05 V from that of the stack with no layer, for an unknown cause. So the zero of these shifts is unsure by about that much, and those from the blank were mostly more negative than the measured ones.", "threshold_shift_of_all_cells_V": {"mean": -1.679, "standard_error": 0.126, "cells": 123, "mean_from_the_stack_with_no_layer": -1.419}, "r2SCAN": {"vacuum_step_hafnia_less_silica_eV": -0.023, "slab_gap_eV": 3.694, "highest_filled_state_shares": {"O": 0.95, "Si": 0.03, "Hf": 0.0, "Cs": 0.02, "Ga": 0.0}, "lowest_empty_state_shares": {"O": 0.51, "Si": 0.04, "Hf": 0.12, "Cs": 0.3, "Ga": 0.03}, "threshold_shift_V": -1.799, "largest_force_left_eV_per_angstrom": 0.108, "dopants": {"Cs": {"effective_coordination_number": 6.52, "oxygen_bond_angstrom": 3.177, "share_of_its_oxygens_on_Si": 0.73, "share_of_its_oxygens_on_Hf": 0.27}, "Ga": {"effective_coordination_number": 3.95, "oxygen_bond_angstrom": 1.847, "share_of_its_oxygens_on_Si": 0.12, "share_of_its_oxygens_on_Hf": 0.88}}, "Si_O_Si_bridges": 48, "oxygens_on_one_Si": 2, "O_O_bonds": 0}, "structure_from_the_learned_potentials": {"cell_angstrom": [10.5, 10.5, 30.0], "elements": "O O Si O O O O O O Si Si Si Si O O Si O Si O O O Si Si O O Si O O Si O O O O Si O Si Si O O Si O O O O O O O O Si O O O Si O O O O Si Si Si Si O Si Si O O O O O Si O O Hf O O Hf O Hf Hf O O O Hf Hf O O Hf O Hf O Hf O O O Hf O Hf O O O O O Hf O O O O O O O O O O O O O O O O Hf O O Hf Hf O O O Hf O O Hf Hf O O O Hf O O Hf Hf O Hf Hf Hf Cs O Cs Cs O Cs O O Cs Ga Ga O O Cs", "tags": "11001001010010001110111011101010100111100110100101100101011000010011101021212121212121112222221211111221222211121111211111121122221122221221212211111111111111", "positions_angstrom": [[0.508, 3.677, 12.695], [4.339, 8.597, 9.862], [0.344, 5.976, 6.208], [9.718, 9.804, 5.396], [4.498, 1.801, 10.023], [4.152, 6.838, 7.894], [7.251, 0.693, 5.28], [9.248, 4.76, 11.1], [0.529, 8.757, 7.515], [6.938, 9.875, 11.374], [0.458, 9.596, 8.887], [3.5, 6.407, 6.467], [5.196, 5.35, 11.729], [6.832, 5.11, 6.758], [0.654, 3.058, 7.939], [5.507, 4.121, 6.626], [6.925, 10.183, 9.782], [9.676, 8.744, 11.277], [7.797, 5.644, 9.114], [6.113, 8.684, 7.9], [2.083, 2.493, 9.982], [5.328, 3.141, 9.673], [8.154, 5.863, 10.701], [4.323, 5.068, 6.011], [0.568, 7.911, 11.72], [1.64, 9.418, 11.425], [4.574, 4.807, 13.166], [5.189, 3.599, 8.134], [0.7, 2.092, 9.247], [5.562, 2.706, 5.754], [4.374, 6.703, 11.579], [8.28, 10.356, 7.484], [5.732, 8.933, 11.956], [6.818, 10.139, 8.167], [4.544, 0.043, 5.364], [3.149, 1.74, 10.954], [4.564, 3.15, 13.366], [8.334, 9.437, 12.037], [9.62, 9.165, 9.666], [5.759, 1.071, 5.917], [3.595, 9.379, 7.515], [4.714, 4.4, 10.514], [6.808, 2.865, 10.334], [9.48, 6.137, 7.137], [2.652, 0.317, 11.378], [8.721, 3.647, 7.488], [3.735, 7.748, 5.505], [1.716, 9.102, 9.777], [0.486, 8.895, 5.881], [10.062, 2.449, 10.316], [8.708, 7.292, 11.044], [1.92, 6.02, 6.685], [4.563, 8.34, 8.319], [8.566, 2.585, 12.388], [1.916, 9.595, 5.436], [6.797, 5.589, 11.644], [0.292, 7.362, 5.311], [4.338, 8.308, 11.435], [7.079, 2.309, 11.852], [8.717, 0.44, 6.012], [3.476, 9.358, 5.886], [0.119, 4.393, 5.729], [10.071, 3.192, 6.723], [9.863, 3.348, 11.688], [9.642, 1.796, 6.011], [0.574, 0.648, 8.511], [2.954, 8.628, 12.203], [0.211, 10.165, 11.766], [6.147, 3.001, 12.981], [8.234, 5.179, 7.625], [6.624, 0.792, 12.075], [5.866, 0.78, 7.514], [6.647, 5.862, 23.193], [10.21, 8.413, 20.946], [4.898, 6.975, 22.902], [4.997, 6.158, 17.238], [6.646, 4.489, 24.665], [4.762, 4.366, 20.628], [1.399, 3.198, 24.293], [6.434, 1.737, 17.037], [3.149, 4.489, 24.664], [8.546, 0.449, 18.967], [8.398, 8.448, 24.289], [3.156, 1.666, 19.36], [1.4, 9.703, 22.706], [4.409, 5.286, 18.897], [8.446, 4.484, 20.563], [8.925, 8.402, 18.725], [3.147, 5.862, 23.19], [3.147, 9.739, 24.665], [10.148, 0.615, 23.189], [10.148, 4.491, 24.666], [3.148, 2.048, 24.72], [6.648, 7.298, 24.718], [1.489, 9.576, 20.589], [1.399, 4.453, 22.709], [10.261, 7.057, 19.483], [6.719, 0.288, 20.94], [1.42, 0.488, 19.113], [4.759, 7.906, 18.906], [3.189, 6.83, 17.026], [8.396, 4.453, 22.71], [8.398, 3.198, 24.292], [3.172, 0.37, 21.055], [10.148, 2.05, 24.717], [3.147, 7.298, 24.715], [4.898, 1.726, 22.902], [10.148, 7.301, 24.717], [6.73, 7.125, 17.057], [1.386, 8.234, 18.958], [3.555, 2.218, 17.505], [8.396, 9.703, 22.705], [10.123, 3.187, 20.971], [1.273, 5.669, 19.04], [5.343, 4.514, 16.269], [1.166, 2.941, 18.977], [8.397, 6.977, 22.901], [3.071, 5.687, 21.028], [6.607, 5.226, 21.022], [6.674, 1.432, 18.99], [4.843, 0.232, 19.015], [5.374, 2.718, 19.764], [10.1, 1.773, 19.563], [6.647, 0.612, 23.192], [3.046, 3.151, 20.728], [10.153, 5.687, 21.065], [10.147, 9.741, 24.658], [1.399, 8.448, 24.289], [4.897, 9.7, 22.708], [1.399, 1.73, 22.902], [8.483, 9.574, 20.504], [1.348, 4.287, 20.55], [4.899, 4.451, 22.707], [6.649, 2.048, 24.718], [6.648, 9.739, 24.664], [4.898, 8.446, 24.291], [3.152, 8.372, 20.783], [8.398, 1.729, 22.901], [3.147, 0.612, 23.193], [2.996, 6.959, 19.27], [1.397, 6.978, 22.9], [4.979, 9.33, 20.443], [10.147, 5.863, 23.193], [4.899, 3.197, 24.291], [7.772, 5.035, 14.68], [4.251, 2.5, 14.779], [8.088, 0.103, 14.93], [1.569, 5.807, 9.782], [10.163, 0.433, 21.061], [3.034, 9.788, 16.47], [8.21, 2.904, 19.339], [6.859, 8.288, 20.302], [1.71, 4.037, 16.415], [4.984, 2.723, 16.479], [7.37, 7.378, 18.722], [8.52, 5.873, 19.078], [3.515, 2.584, 12.293], [1.835, 6.122, 13.468]]}, "structure_after_r2SCAN": {"cell_angstrom": [10.5, 10.5, 30.0], "elements": "O O Si O O O O O O Si Si Si Si O O Si O Si O O O Si Si O O Si O O Si O O O O Si O Si Si O O Si O O O O O O O O Si O O O Si O O O O Si Si Si Si O Si Si O O O O O Si O O Hf O O Hf O Hf Hf O O O Hf Hf O O Hf O Hf O Hf O O O Hf O Hf O O O O O Hf O O O O O O O O O O O O O O O O Hf O O Hf Hf O O O Hf O O Hf Hf O O O Hf O O Hf Hf O Hf Hf Hf Cs O Cs Cs O Cs O O Cs Ga Ga O O Cs", "tags": "11001001010010001110111011101010100111100110100101100101011000010011101021212121212121112222221211111221222211121111211111121122221122221221212211111111111111", "positions_angstrom": [[0.446, 3.638, 12.811], [4.346, 8.639, 9.853], [0.344, 5.976, 6.208], [9.718, 9.804, 5.396], [4.549, 1.782, 10.052], [4.152, 6.838, 7.894], [7.251, 0.693, 5.28], [9.247, 4.707, 11.098], [0.529, 8.757, 7.515], [6.964, 9.857, 11.376], [0.458, 9.596, 8.887], [3.5, 6.407, 6.467], [5.235, 5.363, 11.717], [6.832, 5.11, 6.758], [0.654, 3.058, 7.939], [5.507, 4.121, 6.626], [6.948, 10.168, 9.783], [9.716, 8.7, 11.293], [7.817, 5.64, 9.119], [6.113, 8.684, 7.9], [2.16, 2.493, 9.877], [5.371, 3.121, 9.658], [8.188, 5.846, 10.702], [4.323, 5.068, 6.011], [0.642, 7.896, 11.695], [1.665, 9.428, 11.437], [4.559, 4.842, 13.132], [5.189, 3.599, 8.134], [0.744, 2.089, 9.227], [5.562, 2.706, 5.754], [4.392, 6.708, 11.523], [8.28, 10.356, 7.484], [5.761, 8.913, 11.953], [6.818, 10.139, 8.167], [4.544, 0.043, 5.364], [3.161, 1.761, 10.926], [4.587, 3.183, 13.257], [8.35, 9.375, 12.026], [9.642, 9.187, 9.702], [5.759, 1.071, 5.917], [3.595, 9.379, 7.515], [4.8, 4.401, 10.493], [6.88, 2.801, 10.228], [9.48, 6.137, 7.137], [2.596, 0.378, 11.393], [8.721, 3.647, 7.488], [3.735, 7.748, 5.505], [1.725, 9.15, 9.785], [0.486, 8.895, 5.881], [10.162, 2.432, 10.354], [8.818, 7.243, 11.032], [1.92, 6.02, 6.685], [4.563, 8.34, 8.319], [8.582, 2.521, 12.34], [1.916, 9.595, 5.436], [6.829, 5.652, 11.638], [0.292, 7.362, 5.311], [4.368, 8.308, 11.412], [7.101, 2.282, 11.767], [8.717, 0.44, 6.012], [3.476, 9.358, 5.886], [0.119, 4.393, 5.729], [10.071, 3.192, 6.723], [9.882, 3.325, 11.708], [9.642, 1.796, 6.011], [0.574, 0.648, 8.511], [3.008, 8.68, 12.191], [0.225, 10.116, 11.889], [6.138, 3.09, 12.761], [8.234, 5.179, 7.625], [6.66, 0.775, 12.075], [5.866, 0.78, 7.514], [6.888, 5.72, 22.787], [10.43, 8.258, 20.548], [5.139, 6.834, 22.496], [5.239, 6.049, 16.793], [6.886, 4.347, 24.26], [5.049, 4.297, 20.225], [1.64, 3.056, 23.888], [6.688, 1.567, 16.656], [3.39, 4.348, 24.258], [8.8, 0.312, 18.591], [8.639, 8.307, 23.883], [3.298, 1.525, 18.973], [1.642, 9.562, 22.301], [4.748, 5.287, 18.512], [8.687, 4.353, 20.15], [9.181, 8.264, 18.306], [3.388, 5.72, 22.785], [3.388, 9.597, 24.259], [10.389, 0.474, 22.783], [10.389, 4.35, 24.26], [3.389, 1.906, 24.314], [6.889, 7.156, 24.312], [1.704, 9.418, 20.189], [1.64, 4.311, 22.304], [10.502, 6.913, 19.075], [6.968, 0.156, 20.538], [1.614, 0.333, 18.715], [4.898, 7.936, 18.405], [3.426, 6.66, 16.528], [8.637, 4.312, 22.305], [8.639, 3.056, 23.887], [3.389, 0.227, 20.647], [10.389, 1.908, 24.312], [3.388, 7.156, 24.31], [5.139, 1.585, 22.497], [10.389, 7.159, 24.311], [6.945, 7.065, 16.629], [1.606, 8.093, 18.569], [3.848, 2.232, 17.232], [8.637, 9.561, 22.299], [10.384, 3.062, 20.586], [1.521, 5.525, 18.619], [5.755, 4.397, 15.899], [1.435, 2.783, 18.608], [8.638, 6.836, 22.496], [3.3, 5.57, 20.608], [6.881, 5.179, 20.645], [6.954, 1.327, 18.629], [5.085, 0.213, 18.659], [5.869, 2.747, 19.413], [10.341, 1.641, 19.197], [6.888, 0.471, 22.787], [3.353, 3.044, 20.286], [10.385, 5.547, 20.644], [10.388, 9.6, 24.253], [1.64, 8.307, 23.884], [5.138, 9.558, 22.302], [1.64, 1.588, 22.496], [8.713, 9.427, 20.102], [1.617, 4.164, 20.15], [5.14, 4.309, 22.302], [6.89, 1.906, 24.313], [6.889, 9.598, 24.258], [5.139, 8.304, 23.886], [3.385, 8.231, 20.388], [8.638, 1.587, 22.496], [3.388, 0.471, 22.788], [3.232, 6.861, 18.844], [1.638, 6.836, 22.495], [5.18, 9.243, 20.022], [10.388, 5.722, 22.788], [5.14, 3.055, 23.885], [8.206, 5.051, 14.552], [4.358, 2.404, 14.61], [9.111, 0.404, 14.482], [1.675, 5.736, 9.906], [10.393, 0.282, 20.672], [4.37, 9.737, 15.936], [8.545, 2.788, 18.886], [7.055, 8.182, 19.824], [1.777, 3.597, 15.946], [5.291, 2.662, 16.218], [7.629, 7.252, 18.287], [8.756, 5.729, 18.639], [3.464, 2.68, 12.219], [1.929, 6.404, 13.762]]}, "run_times": ["melt and quench of 2 cells with the learned potential PET-MAD, 64 runs (158 atoms): 3,193 to 6,081 s each on 4 vCPUs (AMD EPYC).", "r²SCAN relaxation, 125 runs (158 atoms): 126 to 1,366 s each on 16 vCPUs (AMD EPYC, Intel Xeon).", "HSE06 single point, 4 runs (158 atoms): 643 to 978 s each on 16 vCPUs (AMD EPYC, Intel Xeon)."]}